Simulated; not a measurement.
{"formula": "ZnVSF5", "space_group": "P-1", "property": "surface energy and work function", "of": {"face": "(1 0 0)", "terminations": ["F, with S at 0.88 Å beneath it as cut", "F, with F at 0.95 Å beneath it as cut"]}, "method": {"name": "r²SCAN on a slab", "program": "dft", "known_error": "In our r²SCAN tests on four faces of Fe and Ni, work functions were 0.25 to 1.0 eV too low, and Fe's mean surface energy matched measurement; other magnets' are untested."}, "notes": ["The slab was started in the crystal's magnetic order, and no other was tried at the face.", "The surface stress is rough: in our test on one face of a metal, it went from 0.8 to 1.9 N/m with the mesh and the thickness.", "The moments are sizes, for each element's outermost atoms, however deep those lie. Each is within a sphere whose radius is about 0.4 of its atom's shortest bond, so a change in that bond at the face changes the value by that alone.", "The cut isn't flat, but goes round some atoms.", "The cut breaks 3.6 Zn–F (2.00 to 2.01 Å) and 1.8 V–F (1.93 Å) bonds per nm², for the two new faces together.", "The slab's two sides differ, so its energy and stress are their means, and any pair of numbers is in the order of the terminations.", "The slab's atoms weren't shaken in DFT, so any distortion that orders the orbitals at the face may have been missed. In our tests with a U on six faces whose ions have a choice of orbitals, shaking lowered two surface energies, by 12 and 23%.", "The slab is bare and stoichiometric. A learned potential (PET-OMat) chose its cut and starting positions, from which r²SCAN relaxed it, with its middle held. A reconstruction may have been missed, and no other thickness was tried.", "The remaining notes are on the crystal's structure and ground state.", "Without a U, r²SCAN can turn an insulating oxide or halide with moments into a metal.", "r²SCAN can give a metal moments that are too large, or that the real one lacks, and can choose the wrong order."], "caution": "Some of these results are doubtful; see the notes after them.", "structure": {"cell": {"a": 6.185, "b": 6.205, "c": 8.922, "alpha": 91.56, "beta": 103.08, "gamma": 108.74}, "sites": [["Zn", "2i", 0.1005, 0.5239, 0.2282], ["V", "1a", 0, 0, 0], ["V", "1e", 0.5, 0.5, 0], ["S", "2i", 0.1544, 0.6029, 0.4878], ["F", "2i", -0.0356, 0.8126, 0.8228], ["F", "2i", 0.243, 0.5607, 0.8774], ["F", "2i", 0.1292, 0.8132, 0.1248], ["F", "2i", 0.3099, 0.182, -0.015], ["F", "2i", 0.4099, 0.5599, 0.179]], "relaxed_in": "r²SCAN", "starting_structure": "a calculated one from the Alexandria database", "slab": {"atoms": 64, "thickness_A": 11.3, "surface_cell": {"a": 10.73, "b": 11.01, "gamma": 69.6}}}, "values": {"mean_surface_energy_J_per_m2": 0.26, "work_function_eV": [5.85, 6.29], "mean_tensile_surface_stress_averaged_over_directions_N_per_m": 0.1, "outer_atoms_move_out_from_slab_middle_A": [{"F": 0.22}, {"F": -0.13}], "moment_within_spheres_of_topmost_atoms_μB": [{"V": 1.05}, {"V": 0.74}], "their_moment_within_spheres_in_the_crystal_μB": [{"V": 1.15}, {"V": 1.18}]}, "ground_state": {"method": "r²SCAN", "program": "dft", "energy_above_hull_meV_per_atom": 110, "magnetic_order": "antiferromagnetic", "kind_of_order_is_decided_in_this_method": false}, "notes_on_the_results": {"notes": ["Relaxing moves F atoms by up to 1.4 Å, so the values are of a face that has rearranged, and may no longer end as it was cut.", "The slab has a gap of 0.13 eV, at whose middle the Fermi level is taken.", "The atoms of so soft a crystal can stay where the learned potential left them, with forces under the limit, so the outer atoms' moves are unsure.", "In r²SCAN+U (U = 1 eV on V) the crystal has a gap of 0.47 eV. Here it's relaxed and cut without the U, which our slabs keep only for closed shells, or for magnets with a clear gap. The slab's d or f electrons may still have settled in other orbitals than the crystal's, which isn't checked directly.", "Another cut of this face gives 0.3 J/m², as the mean of its two sides.", "Another cut of this face gives 0.32 J/m².", "The remaining notes are on the crystal's structure and ground state.", "The crystal's relaxation moved far from the starting structure.", "The magnetic order is undecided, since the lowest states are too close to rank with confidence."]}, "run_times": {"this_property": ["The learned potential PET-OMat, first guess at the structure, which DFT may not use (32 atoms): 11 s on 4 vCPUs (AMD EPYC).", "The learned potential PET-OMat, screening and relaxations of candidate slabs, 4 runs: from 3.5 min (at most 96 atoms, 1 face) to 13 min (at most 96 atoms, 13 faces) on 16 vCPUs (AMD EPYC), summing to 29 min.", "r²SCAN relaxation in a fixed cell, 9 runs (64 atoms, spin-polarised, cell with vacuum): from 7.2 min (16 k-points, 8 steps) to 13 min (16 k-points, 13 steps) on 16 vCPUs (AMD EPYC), summing to 93 min.", "r²SCAN single point, 12 runs (spin-polarised): from 4.6 min (32 atoms, 360 k-points) to 11 min (64 atoms, 48 k-points, cell with vacuum) on 16 vCPUs (AMD EPYC), summing to 94 min.", "r²SCAN single point with band energies, 4 runs (64 atoms, 30 k-points, bands at 14 k-points, spin-polarised, cell with vacuum): 8.8 to 11 min each on 16 vCPUs (AMD EPYC), summing to 39 min.", "Together these used 68 vCPU-hours.", "These runs were for 9 cuts of its faces together."]}}